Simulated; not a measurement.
{"formula": "Tl2Lu3Cu5S8", "space_group": "Cm", "property": "relaxed structure and formation energy", "method": {"name": "r²SCAN", "program": "our DFT code", "known_error": "On compounds other than oxides and halides in our tests, it missed measured formation enthalpies by 0.06 eV per atom and volumes by 1.6% on average. Its competing phases and elements may have used any of our builds. Put on one zero, their energies agreed within 0.13 meV per atom in nine of ten, but about one magnetic run in fifty ended in another state."}, "notes": ["A learned potential took the relaxation's first steps, and DFT finished it. No distortion of lower symmetry was looked for, except any that an order of spins or orbitals brings, so the crystal may be unstable against one.", "The values with spin–orbit coupling rest on a further run, with no atom moved. All the others leave it out. In our tests on six compounds, our DFT code and VASP differed by 0.01 eV per atom on average in the coupling's effect on the formation energy.", "The hull is built from a list of measured and predicted phases of these elements, in the same method. Most of those were relaxed by a learned potential and then loosely by DFT, which in a few left the potential's cell as it was.", "In our tests the cohesive energies of 22 transition metals missed by 0.4 eV per atom on average, and a compound carries its elements' errors in proportion.", "Without spin–orbit coupling, which lowers free atoms of Tl, Pb, Bi and Po, the cohesive energy is too high.", "A label such as Tl1 counts that element's sites, in the structure's order.", "Our list of phases has no other structure of this formula, so none was compared.", "r²SCAN puts Cu's and Ag's filled d levels too high, so such a compound's gap is typically 0.6 to 1.1 eV too narrow, and can close."], "values": {"formation_energy_eV_per_atom": -1.181, "energy_above_hull_meV_per_atom": 0, "cohesive_energy_eV_per_atom": 4.53, "band_gap_eV": 1.53, "gap_is_direct": false, "least_direct_gap_eV": 1.83, "density_g_per_cm3": 7.09, "volume_Å3_per_atom": 19.63, "magnetic_order": "none", "formation_energy_with_spin_orbit_eV_per_atom": -1.163, "band_gap_with_spin_orbit_eV": 1.45, "least_direct_gap_with_spin_orbit_eV": 1.76, "dimensions_of_bonding": 3, "is_polar": true, "nearest_neighbours_Å": {"Cu–S": 2.24, "Lu–S": 2.6, "Tl–Cu": 2.86, "Tl–S": 3.03}, "neighbours": {"Tl1": "8 S at 3.16 to 3.55 Å and 4 Cu (2 at 3.38 and 2 at 3.53 Å)", "Tl2": "3 Cu (1 at 2.86 and 2 at 3.65 Å) and 8 S at 3.03 to 3.66 Å", "Lu1, Lu2 and Lu3": "6 S at 2.60 to 2.77 Å and 5 Cu at 3.01 to 3.32 Å [LuS₆ octahedron, angles 85 to 94°]", "Cu1": "3 S (1 at 2.24 and 2 at 2.28 Å), 3 Tl (1 at 2.86 and 2 at 3.38 Å) and 1 Lu at 3.01 Å [CuS₃ trigonal plane]", "Cu2 and Cu5": "4 S at 2.32 to 2.48 Å, 1 Cu at 2.57 Å and 3 Lu at 3.22 to 3.28 Å [CuS₄ tetrahedron, angles 106 to 116°]", "Cu3 and Cu4": "4 S at 2.33 to 2.52 Å, 4 Lu at 3.21 to 3.32 Å and 2 Tl at 3.53 to 3.65 Å [CuS₄ tetrahedron, angles 105 to 123°]", "S1 and S2": "2 Cu at 2.33 to 2.35 Å (111 to 112° apart), 2 Lu at 2.60 to 2.67 Å and 2 Tl at 3.16 to 3.24 Å", "S3 and S8": "2 Cu at 2.32 to 2.33 Å (112 to 113° apart), 3 Lu at 2.67 to 2.74 Å and 1 Tl at 3.03 to 3.16 Å", "S4": "2 Cu at 2.24 and 2.35 Å (138° apart), 2 Lu at 2.65 Å and 2 Tl at 3.34 Å", "S5": "3 Cu (1 at 2.35, 1 at 2.48 and 1 at 2.52 Å), 2 Lu at 2.65 Å and 2 Tl at 3.37 Å", "S6": "3 Cu (1 at 2.34 and 2 at 2.45 Å), 2 Lu at 2.65 Å and 2 Tl at 3.43 Å", "S7": "3 Cu (2 at 2.28 and 1 at 2.33 Å), 2 Lu at 2.77 Å and 3 Tl at 3.55 Å"}, "shortest_distances_of_other_pairs_Å": {"Tl–Tl": 3.87, "Lu–Lu": 3.87}, "lowest_mixture_of_other_formulas": [{"formula": "TlLu2Cu3S5", "space_group": "Cmcm", "share_of_atoms": 0.815, "formation_energy_eV_per_atom": -1.253, "structure_is_by_analogy": true}, {"formula": "Tl3Cu8S6", "space_group": "C2/m", "share_of_atoms": 0.105, "formation_energy_eV_per_atom": -0.317, "structure_is_by_analogy": true}, {"formula": "TlLuS2", "space_group": "R-3m", "share_of_atoms": 0.074, "formation_energy_eV_per_atom": -1.683, "structure_is_from": "the Materials Project"}, {"formula": "Cu", "share_of_atoms": 0.006}], "energy_above_that_mixture_meV_per_atom": -2}, "structure": {"cell": {"a": 13.742, "b": 3.867, "c": 14.298, "beta": 111.56}, "sites": [["Tl", "2a", 0, 0, 0], ["Tl", "2a", 0.3737, 0, 0.5874], ["Lu", "2a", 0.0387, 0, 0.415], ["Lu", "2a", 0.1769, 0, 0.8008], ["Lu", "2a", 0.3354, 0, 0.1812], ["Cu", "2a", 0.3931, 0, 0.7934], ["Cu", "2a", 0.5866, 0, 0.2528], ["Cu", "2a", 0.6562, 0, 0.6054], ["Cu", "2a", 0.713, 0, 0.9956], ["Cu", "2a", 0.7861, 0, 0.3435], ["S", "2a", 0.0612, 0, 0.6048], ["S", "2a", 0.308, 0, 0.9911], ["S", "2a", 0.3881, 0, 0.3812], ["S", "2a", 0.5682, 0, 0.8435], ["S", "2a", 0.6776, 0, 0.4381], ["S", "2a", 0.6968, 0, 0.1607], ["S", "2a", 0.7984, 0, 0.7579], ["S", "2a", 0.9858, 0, 0.2155]], "relaxed_in": "r²SCAN", "before_relaxation": {"source": "a guess, made by putting other elements into another crystal's structure, and relaxing or resizing it with learned potentials", "space_group": "Cm", "cell": {"a": 13.734, "b": 3.877, "c": 14.31, "beta": 111.3}, "sites": [["Tl", "2a", 0, 0, 0], ["Tl", "2a", 0.3761, 0, 0.5897], ["Lu", "2a", 0.0379, 0, 0.4151], ["Lu", "2a", 0.1771, 0, 0.8014], ["Lu", "2a", 0.3364, 0, 0.1826], ["Cu", "2a", 0.3932, 0, 0.7951], ["Cu", "2a", 0.5869, 0, 0.2547], ["Cu", "2a", 0.658, 0, 0.6073], ["Cu", "2a", 0.7124, 0, 0.9972], ["Cu", "2a", 0.7876, 0, 0.3451], ["S", "2a", 0.0635, 0, 0.6055], ["S", "2a", 0.3059, 0, 0.9922], ["S", "2a", 0.3879, 0, 0.3833], ["S", "2a", 0.5675, 0, 0.8435], ["S", "2a", 0.6762, 0, 0.4373], ["S", "2a", 0.6983, 0, 0.1634], ["S", "2a", 0.7992, 0, 0.7601], ["S", "2a", 0.9863, 0, 0.2151]]}}, "notes_on_the_results": {"notes": ["Through its 8 S, Tl1 shares faces with 2 Tl, edges with 2 Tl, 6 Lu and 7 Cu, and corners with 5 Lu and 5 Cu. Through its 8 S, Tl2 shares faces with 2 Tl and 1 Cu, edges with 2 Tl, 6 Lu and 5 Cu, and corners with 5 Lu and 7 Cu. Through their 6 S, Lu1 and Lu3 each share edges with 3 Tl, 4 Lu and 5 Cu, and corners with 3 Tl, 1 Lu (Lu–S–Lu 149 to 153°) and 4 Cu. Through its 6 S, Lu2 shares edges with 6 Tl, 2 Lu and 5 Cu, and corners with 4 Tl, 2 Lu (Lu–S–Lu 149 to 153°) and 4 Cu. Through its 3 to 4 S, each Cu shares a face with 0 to 1 Tl, edges with 2 to 3 Tl, 1 to 4 Lu and 0 to 1 Cu, and corners with 2 to 3 Tl, 0 to 4 Lu and 4 to 6 Cu (Cu–S–Cu 111 to 150°).", "The formation energy is relative to hcp Tl, hcp Lu (ferromagnetic in r²SCAN, unlike the real metal; the moments lower that metal by about 25 meV per Lu atom), fcc Cu and orthorhombic S₈.", "The relaxed crystal is itself among the listed phases, one built by analogy with a form of Tl₂Er₃Cu₅S₈.", "No moments survive from a start with parallel spins.", "The band gap is indirect, from Γ to the zone-boundary point k = (1, 0, 0). The least direct gap lies at a point near k = (0.65, 0, −0.11). Here k is in the reciprocal axes of the conventional cell."]}, "run_times": {"relaxation_and_ground_state": ["The learned potential PET-MAD, first guess at the structure, which DFT may not use (18 atoms): 12 s on 4 vCPUs (Intel Xeon).", "Our DFT code, r²SCAN single point, 2 runs (18 atoms): 26 s (25 k-points) and 77 s (36 k-points, spin-polarised) on 4 vCPUs (Intel Xeon).", "Our DFT code, r²SCAN relaxation, 2 runs (18 atoms): 25 s (36 k-points, 7 steps) and 35 s (120 k-points, 2 steps) on 16 vCPUs (Intel Xeon).", "Our DFT code, r²SCAN single point with band energies (18 atoms, 36 k-points, bands at 98 k-points): 47 s on 16 vCPUs (Intel Xeon).", "Our DFT code, r²SCAN single point with band energies, 2 runs (18 atoms, 36 k-points): 46 s (bands at 10 k-points) and 68 s (bands at 21 k-points) on 4 vCPUs (Intel Xeon).", "Our DFT code, r²SCAN+SOC single point with band energies (18 atoms, 25 k-points, bands at 11 k-points): 33 s on 16 vCPUs (Intel Xeon).", "Together these used 53 vCPU-minutes."]}}